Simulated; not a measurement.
{"formula": "Sc2Pd3Sn", "space_group": "P-3m1", "property": "optical response and colour of a metal", "method": {"name": "r²SCAN", "program": "dft", "known_error": "In our tests on 21 metals, its reflectance near 633 nm missed the measured one by 4 percentage points in the median, but by 19 to 28 in copper, TiN and AuAl₂, and in an earlier test by 38 in VN."}, "notes": ["The spectrum is that of independent particles, without local fields or spin–orbit coupling. The free electrons' damping isn't calculated, but taken as 0.1 eV. The transitions between bands are smeared by 0.1 eV, and their lifetimes, which would smooth peaks and dips, are left out.", "A reflectance is a flat surface's at normal incidence, and the colour is that of its mirror reflection in daylight. They and ε are means over polarisations. The film is free-standing and has that mean ε, and the sunlight is AM1.5G. The sphere is far smaller than the wavelength, and a value for a range is a mean over photon energy. The dip is the lowest clear local minimum from 390 to 750 nm, and its place is only rough.", "The lowest plasmon is taken as the first energy at which ε₁ rises through zero with an ε₂ under 2, or under 5 if that zero is sharp. The strongest peak of energy loss can lie far higher. Over 8 eV ε₁ often grazes zero, so the plasmon can be many eV wide, and another zero could have counted. Its energy hasn't been tested against measurement."], "values": {"unscreened_plasma_energy_of_free_electrons_eV": 3.14, "polarisation_of_plasmon_and_onset": "none, as they are those of the mean ε", "lowest_plasmon_eV": 12.31, "interband_onset_eV": null, "reflectance_percent": {"450 nm": 33, "550 nm": 39, "633 nm": 45, "650 nm": 46}, "permittivity_at_633_nm": {"ε1": -1.3, "ε2": 10}, "dip_in_reflectance": {"wavelength_nm": 480, "reflectance_percent": 32}, "interband_ε2": {"0.5 eV": 93, "0.75 eV": 55, "1 eV": 42, "1.25 eV": 25, "1.5 eV": 12, "2 eV": 10, "3 eV": 8.5, "5 eV": 14}, "plasmonic_quality_−ε1/ε2_at_633_nm": 0.12, "colour_CIELAB": {"L*": 69, "a*": 5, "b*": 9, "C*": 10}, "sunlight_absorbed_by_an_opaque_piece_percent": 44, "daylight_through_a_10_nm_film_percent": 44, "width_of_hyperbolic_range_eV": 0.0, "absorption_of_a_small_sphere_in_water_um2_per_um3": {"400 to 700 nm": 21, "700 to 1350 nm": 7.4}, "mean_interband_ε2_from_800_to_2500_nm": 42}, "structure": {"cell": {"a": 4.621, "c": 11.443}, "sites": [["Sc", "1a", 0, 0, 0], ["Sc", "1b", 0, 0, 0.5], ["Sc", "2d", "1/3", "2/3", 0.1721], ["Pd", "2c", 0, 0, 0.2463], ["Pd", "2d", "1/3", "2/3", 0.4219], ["Pd", "2d", "1/3", "2/3", 0.9231], ["Sn", "2d", "1/3", "2/3", 0.6686]], "relaxed_in": "r²SCAN", "starting_structure": "a calculated one from the Alexandria database"}, "ground_state": {"method": "r²SCAN", "program": "dft", "energy_above_hull_meV_per_atom": 10, "magnetic_order": "none"}, "notes_on_the_results": {"notes": ["The free electrons' plasma energy is 3.14 eV (3.2 across c and 3.1 along c). The mean ε₁ first rises through zero at 2.23 eV, but with an ε₂ of 8.7 that is too damped to count as a plasmon. The lowest zero that is sharp, or has little loss, is the plasmon at 12.31 eV.", "Up to 8 eV, the mean ε₂ of the transitions between bands has a local peak of 13 at 5.0 eV. It is already over 1 at 0.3 eV, the lowest energy that is looked at, so no onset is given. A clear window, in which it stays under 1 just above the plasmon, is looked for only where the plasmon lies under 5 eV.", "Between 0.5 and 5 eV, a small sphere of it in water absorbs with its most prominent peak at 2.24 eV, where its cross-section for each volume is 24 μm² per μm³ and ε is 0.27 + 8.3i for the polarisation that absorbs most. By 5 eV that cross-section has risen further, to 38. The sphere's plasmon needs ε₁ near −3.5 and a small ε₂.", "From 4.91 eV to 5.02 eV, ε₁ is negative for one polarisation and positive for another. But to count as hyperbolic it has to be larger in size than ε₂ in both, and no such range is 0.05 eV wide. Within that stretch it comes nearest at 4.98 eV, where ε is −0.94 + 13i across c and 0.90 + 14i along c."]}, "run_times": {"this_property": ["r²SCAN single point with independent-particle optics (12 atoms, 400 k-points, 204 bands, k·p interpolation between the k-points): 2.7 min on 4 vCPUs (AMD EPYC)."]}}